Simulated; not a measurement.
{"formula": "Ba3Sr2Sb3", "space_group": "P6_3/mcm", "property": "orbital make-up of the electronic states", "method": {"name": "r²SCAN+rVV10, with Löwdin's projections of the states", "program": "our DFT code", "known_error": "In our tests on 61 crystals, our DFT code and VASP agreed within 0.05 eV on a centre and 1 point on a share nine times in ten, but another choice of orbitals often changes a share by 10 to 60% of itself, and typically moves a centre by 0.1 eV, or by 0.3 for an early metal's d and 0.7 for a metal's p."}, "notes": ["Our DFT code projects the states on free atoms' orbitals, made orthogonal by Löwdin's method, and our own script averages over energy, so counts and shares are approximate.", "A shell's centre is the mean energy of the middle 80% of its filled states, over all its element's atoms, and its marks are the means around their 10% and 90% points. Its count includes its share of the bonds, so a formally empty shell has one too.", "Energies are from the valence-band top, and states are counted down to −17 eV. A shell may have gaps between its marks, so its centre is a mean and needn't be a level. Weight in a distant band can pull a mark far out, and the centre too.", "The shares of the highest filled and the lowest empty state are means over any states that are degenerate with them. Those within 0.3 eV can differ, since a flatter band nearby can outweigh that state.", "The rest of the states lies in shells that aren't named, such as most elements' outer s, or in no orbital, as between the atoms. Most metals' empty p shells aren't projected on, so their neighbours' counts and shares take in part of that weight.", "The empty d shells of Ba and Sr are projected on for the shares, and not for the counts.", "The d shells of Ba and Sr are wide enough to take in part of the neighbours' states, so their weight in the filled states can be too high.", "These states are calculated without spin–orbit coupling, which would split Ba 5p and Sb 5p.", "The remaining notes are on the crystal's structure and ground state.", "r²SCAN+rVV10 can choose the wrong magnetic order, or give one to a crystal that really has none."], "structure": {"cell": {"a": 9.866, "c": 7.527}, "sites": [["Ba", "6g", 0.2551, 0, 0.25], ["Sr", "4d", "1/3", "2/3", 0], ["Sb", "6g", 0.6062, 0, 0.25]], "relaxed_in": "r²SCAN+rVV10", "starting_structure": "a calculated one, made by putting other elements into a structure from the Materials Project or the Crystallography Open Database and relaxing it with the learned potential PET-OMat"}, "values": {"filled_shells": {"Ba 5p": {"electrons_per_atom": 6.0, "centre_eV": -13.94, "lower_mark_eV": -14.1, "upper_mark_eV": -13.8}, "Sb 5s": {"electrons_per_atom": 1.8, "centre_eV": -8.54, "lower_mark_eV": -8.8, "upper_mark_eV": -8.1}, "Sb 5p": {"electrons_per_atom": 4.9, "centre_eV": -1.75, "lower_mark_eV": -2.7, "upper_mark_eV": -1.0}}, "shares_within_0.3_eV_of_the_valence_band_top_percent": {"Ba 5d": 58, "Sb 5p": 18, "Sr 4d": 4, "the rest": 20}, "shares_within_0.3_eV_of_the_conduction_band_bottom_percent": {"Ba 5d": 51, "Sr 4d": 24, "Sb 5p": 4, "Sb 5s": 1, "the rest": 20}, "shares_of_the_highest_filled_state_percent": {"Sb 5p": 88, "Ba 5d": 8, "the rest": 3}, "shares_of_the_lowest_empty_state_percent": {"Ba 5d": 60, "Sr 4d": 19, "the rest": 21}}, "ground_state": {"method": "r²SCAN+rVV10", "program": "our DFT code", "energy_above_hull_meV_per_atom": 9, "magnetic_order": "antiferromagnetic"}, "notes_on_the_results": {"notes": ["The highest energy at which Ba 5p holds most of the states is −13.76 eV, and the next band begins 4.60 eV above that.", "The remaining notes are on the crystal's structure and ground state.", "Each spin is spread over several atoms or lies between them. The spin density's absolute value adds up to 0.89 μB per formula unit, and the moments within atomic spheres, without their signs, to 0.10. The state that counts as parallel spins has a net moment of 1.00 μB per formula unit."]}, "run_times": {"this_property": ["Our DFT code, r²SCAN+rVV10 single point with density of states, 2 runs (32 atoms, 4×4×4 k-mesh, 7×7×7 k-mesh for the density of states, spin-polarised): 32 to 40 min each on 16 vCPUs (Intel Xeon).", "Of these, the runs added for the analysis of the shells (methods run: r²SCAN+rVV10) used 11 vCPU-hours.", "Of these, the runs added for the analysis of the band edges (methods run: r²SCAN+rVV10) used 8.6 vCPU-hours.", "A calculation may also rest on runs that weren't added for it."]}}